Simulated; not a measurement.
{"title": "Selective deposition: binding and first reactions of MoO₂Br₂ [dibromodioxomolybdenum] on amorphous SiO₂ with 4.1 OH per nm²", "notation": "A star marks what is bound to the surface.", "series": [{"series": "Selective deposition: MoO₂Br₂ [dibromodioxomolybdenum] on each surface", "what_changes": "the surface"}, {"series": "Selective deposition: each precursor on amorphous SiO₂ with 4.1 OH per nm²", "what_changes": "the precursor"}], "method": {"slab": "The slab was cut from a glass that the learned potential PET-MAD-S 1.6 quenched from the melt, and that r²SCAN+rVV10 relaxed to zero stress. Its lower part is held, and the cut bonds there are capped with H or OH. That potential chose which silanols to condense, and annealed the top, and r²SCAN+rVV10 then chose among several forms. For this record DFT relaxed all but the 34 held atoms of the slab's 101 (Si₂₉H₁₂O₆₀), in a periodic cell of 12.05 by 12.04 Å at 91° (1.45 nm²) that is 30 Å high.", "dft": "Plane-wave PAW DFT, with a cutoff of 540 eV (around which the plane waves fade out), the Γ point alone, Gaussian smearing of 0.01 eV and a dipole correction. Each gas is one molecule in a box, at the same cutoff. Structures were converged on r²SCAN+rVV10's own forces, to 0.03 eV/Å unless a doubt says otherwise, by our optimiser, in which a learned potential only chooses the next point. Each energy is then a single point with a search for lower electronic states, magnetic ones included. The values in HSE06-D3(BJ), optB88-vdW, rev-vdW-DF2 and ωB97M-V are such single points on r²SCAN+rVV10's structures, and not those methods' own minima or saddles.", "search_for_poses": "Poses of the whole molecule were proposed by the learned potential PET-MAD-S 1.6.0 and another learned potential, from 208 starts and by brief heating. DFT relaxed 6 of the lowest. The bound state is the lowest that stayed whole, of those and of the reactions' own starts, and a lower one may exist.", "search_for_reactions": "The sorts of reaction were chosen by rule, from the molecule's groups and the face's sites. Each was searched with the potential PET-MAD (PET-MAD-S 1.6, learned from r²SCAN without spin), with D3(BJ) added, from many docked starts at a few sites of each kind and from the lowest poses, by climbing from half-made bonds and by driving them. A second search with a learned potential proposed further paths. DFT followed the likeliest paths of the likeliest sorts, going by their tops and by how firmly their products are held. A product is its own path's, and a lower one may lie at another site. A saddle has a negative curvature in DFT, and was followed down on both sides. No barrier was searched for between the gas, the bound state and a path's own start. A lower path, or another reaction altogether, may exist.", "warnings": "The optimiser's points go through the program's interface for dynamics, which can warn of a trajectory's energy whenever the search jumps to an unrelated structure. A real change of electronic state at a given structure shows against its single point, and is then listed as a doubt.", "states": "All of these are r²SCAN+rVV10's, unless a key names another method. An atom's number is its place in the cell, and a bonded neighbour is any atom within about 1.3 times the sum of the covalent radii, which at a saddle can be a mere contact. Energies count from the surface before the step, with any arriving gas far away. An imaginary wavenumber is from DFT's curvature along a direction that the optimiser's model gave, so its size is a lower limit. A slab's gap and edges are those of the whole thin slab at its k-points, surface states and underside included, so they aren't the material's own. Where a molecule has no bound empty level, its LUMO is a state of its box. The dipole is the whole cell's, and is positive where its positive end is on top. Lists of vibrations hold the other atoms still, and so can give a smaller imaginary one. Positions are those of the molecule and the atoms that hold it, with the vacuum along +z."}, "known_errors": ["This method's transition states missed our check against measurements: r²SCAN+rVV10 put 18 of 19, mostly of small molecules on silicon and metals, lower against the gas than experiments do, and was off by 0.38 eV on average (76% of their mean size, or 3.7 decades in a rate at 250 °C), and rev-vdW-DF2 by 0.30 eV (59%). A second check judged r²SCAN+rVV10's mean errors by pass marks that we fixed beforehand. Its measurements are mostly of small molecules, and its desorptions mostly of weakly bound ones, near 200 K. The 55 free-energy barriers to desorption from metals were 22% off, mostly too high, which passes, but is no better than guessing one value for all (rev-vdW-DF2 was 30% off, mostly too low, and misses). Without Au and Ag r²SCAN+rVV10's error is 32%, which would miss. The 31 on bare oxides and graphite were 18% off, which passes (rev-vdW-DF2 was 29% off, and misses). The 20 prefactors of desorption were 1.5 decades off, mostly too high, which only just passes, but is no better than guessing one value for all. The 16 free-energy barriers to a first reaction on metals were 26% off, mostly too low, which misses (rev-vdW-DF2 was 26% off, mostly too low, and misses). The 14 free-energy barriers to a layer's decomposition on metals were 51% off, mostly too high, which misses, and is no better than guessing one value for all (rev-vdW-DF2 was 50% off, and misses). The worst was four times too high, in a perfect layer that left its fragments no free site, and 3 more layers gave no value. The 10 chances that a precursor reacts at a collision were 4.2 decades off, too high in 8, which misses, and is no better than guessing one value for all (rev-vdW-DF2 was 4.0 decades off, too high in 8, and misses). About half of those references are our estimates from the dose that saturates a face, whereas the calculation is for its best site. The 12 chances that H₂ or CH₄ reacts at a collision with a metal were 1.6 decades off, too high in 12, which passes (rev-vdW-DF2 was 1.0 decades off, too high in 10, and passes). The 43 full layers' densities were 27% off, which misses. On metals the outcome was right for 42 of 43 molecules that react on heating, and 18 of 27 that leave whole, which misses. Another 5 of its slowest cases hadn't ended. No rate was checked for a precursor of Mo, Ru or Hf, on a native oxide, or for any precursor on a layer.", "In r²SCAN+rVV10, 39 bound states moved by 0.02 eV on average (1% of the binding), and by 0.2 eV at most. The tops of 34 fastest reactions moved by 0.11 eV (11% of the barrier): four were lower by 0.1 to 0.5 eV, and three were higher, the worst by 0.8 and 1.2 eV. Once a slower reaction's top fell by 0.5 eV, which made it the fastest. Both searches share their potentials and their rules for sites, so they can miss the same path.", "Outside the rates, energies are electronic ones, extrapolated to no smearing, with no zero-point, thermal or entropy terms and no spin–orbit coupling. They hold for this slab and coverage, and the slab's size wasn't varied for this case.", "The face is one ideal slab, without steps, defects or impurities other than any that its description names, and it carries one such molecule in each cell.", "These are calculated steps on ideal slabs, and no forecast of whether or where a film grows, even where the methods agree. A rule that we built on such steps called 22 of 50 published cases of selective deposition rightly (44%), where always saying “no selectivity” gets 25.", "The SiO₂ slab isn't in its lowest form. The values here count from the slab as it was prepared, unless they say otherwise."], "doubts": ["This is one patch of 1.5 nm² of one glass, whose sites differ from each other and from other patches'. It has strained small rings, and hollows about 5 Å deep."], "binding": {"value": {"quantity": "adsorption energy, which is negative where it binds. With its sign turned it's the barrier to desorption, if none lies in the way of adsorption", "eV": {"r²SCAN+rVV10": -0.89, "HSE06-D3(BJ)": -1.15, "optB88-vdW": -1.07, "rev-vdW-DF2": -0.82, "ωB97M-V": -0.86}, "agreement": "The slab's 5 methods with dispersion agree on the sign, and span 0.33 eV, or 37% of r²SCAN+rVV10's value."}, "relaxed_poses_above_the_lowest_in_r²SCAN+rVV10_eV": "0.00, 0.03, 0.04, 0.09, 0.14, 0.24. These are the relaxations' own energies, before any search for a lower magnetic state.", "held_by": "2 hydrogen bonds between its O and the face's H", "shortest_distances_Å": {"its O to the face's H": 1.87}, "states": {"the surface alone": {"bonded_neighbours_Å": {"H93": "O92 0.96", "H101": "O100 0.96"}, "bader_charges_e": {"H93": 0.61, "H101": 0.62}, "gap_eV": {"r²SCAN+rVV10": 6.22, "HSE06-D3(BJ)": 7.34}, "band_edges_from_the_vacuum_eV": {"r²SCAN+rVV10": {"highest_filled": -8.15, "lowest_empty": -1.93}, "HSE06-D3(BJ)": {"highest_filled": -9.09, "lowest_empty": -1.75}}, "dipole_e_Å": -0.49}, "the free molecule": {"bonded_neighbours_Å": {"Mo102": "O104 1.68, O103 1.68, Br105 2.39, Br106 2.39", "O103": "Mo102 1.68", "O104": "Mo102 1.68"}, "bader_charges_e": {"Mo102": 2.33, "O103": -0.75, "O104": -0.75}, "homo_lumo_gap_eV": {"r²SCAN+rVV10": 3.8, "HSE06-D3(BJ)": 4.56}}, "the bound molecule": {"bonded_neighbours_Å": {"H93": "O92 0.97", "H101": "O100 0.97", "Mo102": "O104 1.69, O103 1.69, Br105 2.37, Br106 2.37", "O103": "Mo102 1.69", "O104": "Mo102 1.69"}, "bader_charges_e": {"H93": 0.63, "H101": 0.65, "Mo102": 2.34, "O103": -0.82, "O104": -0.81, "sum over the atoms from the gas": 0.04}, "gap_eV": {"r²SCAN+rVV10": 3.22, "HSE06-D3(BJ)": 4.22}, "dipole_e_Å": -0.51}}, "vibrations": {"method": "r²SCAN+rVV10, harmonic, with imaginary wavenumbers written as negative", "moving_atoms": "H2Br2MoO2", "zero_point_energy_less_the_reactants_eV": 0.04, "wavenumbers_per_cm": [3627, 3528, 1001, 971, 930, 873, 525, 423, 372, 367, 279, 220, 201, 172, 89, 62, 48, 32, 23, 20, 15]}, "positions_Å": "O92 -0.83 0.92 15.82; H93 0.11 1.09 15.70; O100 -0.93 5.36 15.84; H101 -0.11 4.91 16.10; Mo102 2.79 3.12 15.88; O103 1.65 4.32 16.24; O104 1.93 1.80 15.26; Br105 4.36 3.95 14.31; Br106 3.92 2.45 17.85"}, "reactions": [{"sort": "exchange of its Br with the face's O–H", "equation": "O–H* + MoO₂Br₂ → O–MoO₂Br* + HBr", "reacting_bonds": {"where_the_path's_search_began": "at an OH bonded to one Si, with that group's own hydrogen, from a start that also touches an OH bonded to one Si", "bonds_to_form": ["H99–Br106", "Mo102–O98"], "bonds_to_break": ["O98–H99"], "pairs_that_the_search_drew_together": ["Mo102–O96"], "bonds_free_to_break_or_stay": ["Mo102–Br106"]}, "outcome": "One saddle was found on the path.", "values": [{"quantity": "barrier, from the bound molecule to the highest saddle", "eV": {"r²SCAN+rVV10": 0.84, "HSE06-D3(BJ)": 1.09, "optB88-vdW": 1.07, "rev-vdW-DF2": 0.97, "ωB97M-V": 0.87}, "agreement": "The slab's 5 methods with dispersion span 0.25 eV, or 30% of r²SCAN+rVV10's value."}, {"quantity": "energy of the highest saddle, from the reactants apart", "eV": {"r²SCAN+rVV10": -0.05, "HSE06-D3(BJ)": -0.06, "optB88-vdW": 0.01, "rev-vdW-DF2": 0.15, "ωB97M-V": 0.01}, "agreement": "The slab's 5 methods with dispersion disagree on the sign, and span 0.21 eV, about a value near zero."}, {"quantity": "reaction energy with all the products on the surface, from the reactants apart", "eV": {"r²SCAN+rVV10": -0.22, "HSE06-D3(BJ)": -0.28, "optB88-vdW": -0.26, "rev-vdW-DF2": -0.08, "ωB97M-V": -0.27}, "agreement": "The slab's 5 methods with dispersion agree on the sign, and span 0.20 eV, or 91% of r²SCAN+rVV10's value."}, {"quantity": "reaction energy with the by-product in the gas, from the reactants apart", "eV": {"r²SCAN+rVV10": 0.16, "HSE06-D3(BJ)": 0.12, "optB88-vdW": 0.13, "rev-vdW-DF2": 0.26, "ωB97M-V": 0.05}, "agreement": "The slab's 5 methods with dispersion agree on the sign, and span 0.21 eV, or 131% of r²SCAN+rVV10's value."}, {"quantity": "desorption energy of the by-product, which includes the surface's relaxation afterwards, with no barrier searched for", "eV": {"r²SCAN+rVV10": 0.38, "HSE06-D3(BJ)": 0.4, "optB88-vdW": 0.39, "rev-vdW-DF2": 0.34, "ωB97M-V": 0.32}, "agreement": "The slab's 5 methods with dispersion agree on the sign, and span 0.08 eV, or 21% of r²SCAN+rVV10's value."}], "states": [{"state": "the path's start", "is": "a minimum", "energy_eV": -0.27, "lengths_Å": {"H99–Br106": 2.14, "Mo102–O98": 2.23, "O98–H99": 0.99, "Mo102–O96": 2.37, "Mo102–Br106": 2.78}, "bonded_neighbours_Å": {"O96": "H97 0.98, Si72 1.65, Mo102 2.37", "O98": "H99 0.99, Si74 1.64, Mo102 2.23", "H99": "O98 0.99", "Mo102": "O103 1.67, O104 1.68, O98 2.23, O96 2.37, Br105 2.41, Br106 2.78", "Br106": "Mo102 2.78"}, "bader_charges_e": {"O96": -1.47, "O98": -1.44, "H99": 0.62, "Mo102": 2.48, "Br106": -0.64, "sum over the atoms from the gas": -0.04}, "gap_eV": {"r²SCAN+rVV10": 3.16, "HSE06-D3(BJ)": 4.01}, "dipole_e_Å": -1.04}, {"state": "the saddle", "is": "a saddle", "energy_eV": -0.05, "lengths_Å": {"H99–Br106": 1.75, "Mo102–O98": 2.05, "O98–H99": 1.15, "Mo102–O96": 2.34, "Mo102–Br106": 3.64}, "angles_deg": {"O98–H99–Br106": 166, "Mo102–Br106–H99": 40, "H99–O98–Mo102": 102, "Br106–Mo102–O98": 52}, "imaginary_wavenumber_per_cm": 38, "bonded_neighbours_Å": {"O96": "H97 0.98, Si72 1.65, Mo102 2.34", "O98": "H99 1.15, Si74 1.64, Mo102 2.05", "H99": "O98 1.15, Br106 1.75", "Mo102": "O104 1.67, O103 1.67, O98 2.05, O96 2.34, Br105 2.41", "Br106": "H99 1.75"}, "bader_charges_e": {"O96": -1.47, "O98": -1.43, "H99": 0.53, "Mo102": 2.53, "Br106": -0.61}, "gap_eV": {"r²SCAN+rVV10": 3.02, "HSE06-D3(BJ)": 3.92}, "dipole_e_Å": -1.0}, {"state": "the path's end", "is": "a minimum", "energy_eV": -0.22, "lengths_Å": {"H99–Br106": 1.45, "Mo102–O98": 1.93, "O98–H99": 1.86, "Mo102–O96": 2.48, "Mo102–Br106": 4.35}, "bonded_neighbours_Å": {"O96": "H97 0.97, Si72 1.64, Mo102 2.48", "O98": "Si74 1.62, Mo102 1.93", "H99": "Br106 1.45", "Mo102": "O103 1.68, O104 1.68, O98 1.93, O96 2.48, Br105 2.42", "Br106": "H99 1.45"}, "bader_charges_e": {"O96": -1.47, "O98": -1.41, "H99": 0.23, "Mo102": 2.54, "Br106": -0.23}, "gap_eV": {"r²SCAN+rVV10": 3.89, "HSE06-D3(BJ)": 4.79}, "dipole_e_Å": -0.64}, {"state": "the surface after the step", "is": "a minimum", "lengths_Å": {"Mo102–O98": 1.9, "Mo102–O96": 2.49}, "bonded_neighbours_Å": {"O96": "H97 0.97, Si72 1.64, Mo102 2.49", "O98": "Si74 1.61, Mo102 1.90", "Mo102": "O103 1.68, O104 1.68, O98 1.90, O96 2.49, Br105 2.43"}, "bader_charges_e": {"O96": -1.46, "O98": -1.4, "Mo102": 2.56}, "gap_eV": {"r²SCAN+rVV10": 4.02, "HSE06-D3(BJ)": 4.92}, "band_edges_from_the_vacuum_eV": {"r²SCAN+rVV10": {"highest_filled": -7.61, "lowest_empty": -3.58}, "HSE06-D3(BJ)": {"highest_filled": -8.2, "lowest_empty": -3.28}}, "dipole_e_Å": -0.62}, {"state": "the leaving gas", "is": "a molecule of HBr", "lengths_Å": {"H99–Br106": 1.42}, "bonded_neighbours_Å": {"H99": "Br106 1.42", "Br106": "H99 1.42"}, "bader_charges_e": {"H99": 0.13, "Br106": -0.13}, "homo_lumo_gap_eV": {"r²SCAN+rVV10": 6.8, "HSE06-D3(BJ)": 7.32}}], "vibrations_at_its_top": {"method": "r²SCAN+rVV10, harmonic, with imaginary wavenumbers written as negative", "moving_atoms": "H2Br2MoO4", "zero_point_energy_less_the_reactants_eV": -0.1, "wavenumbers_per_cm": [3440, 1295, 1135, 1070, 1033, 999, 810, 775, 701, 620, 516, 392, 382, 314, 296, 254, 226, 188, 140, 138, 91, 75, 59, 50, 48, 30, -31]}, "positions_Å": {"the saddle": "Si72 8.22 6.53 14.71; Si74 7.43 1.81 14.80; O96 8.26 5.19 15.67; H97 9.16 4.95 15.98; O98 7.47 2.72 16.16; H99 8.43 2.66 16.79; Mo102 6.53 4.34 17.00; O103 5.58 3.41 18.02; O104 5.46 4.94 15.87; Br105 7.15 6.11 18.51; Br106 9.78 2.95 17.86", "the surface after the step": "Si72 8.21 6.52 14.72; Si74 7.40 1.86 14.86; O96 8.23 5.17 15.65; H97 9.10 4.96 16.03; O98 7.26 2.76 16.18; Mo102 6.18 4.23 16.70; O103 4.86 3.46 17.41; O104 5.52 5.07 15.40; Br105 6.92 5.65 18.52"}}, {"sort": "addition of the face's O–H to its oxo ligand", "equation": "O–H* + MoO₂Br₂ → O–MoOBr₂(OH)*", "reacting_bonds": {"where_the_path's_search_began": "at an OH bonded to one Si, with the proton of a neighbour, an OH bonded to one Si", "bonds_to_form": ["H97–O103", "Mo102–O98"], "bonds_to_break": ["O96–H97"], "pairs_that_the_search_drew_together": ["H99–O96"], "bonds_free_to_break_or_stay": ["O98–H99"]}, "outcome": "One saddle was found on the path.", "values": [{"quantity": "barrier, from the bound molecule to the highest saddle", "eV": {"r²SCAN+rVV10": 0.59, "HSE06-D3(BJ)": 0.89, "optB88-vdW": 0.77, "rev-vdW-DF2": 0.65, "ωB97M-V": 0.82}, "agreement": "The slab's 5 methods with dispersion span 0.30 eV, or 51% of r²SCAN+rVV10's value."}, {"quantity": "energy of the highest saddle, from the reactants apart", "eV": {"r²SCAN+rVV10": -0.3, "HSE06-D3(BJ)": -0.25, "optB88-vdW": -0.29, "rev-vdW-DF2": -0.18, "ωB97M-V": -0.04}, "agreement": "The slab's 5 methods with dispersion agree on the sign, and span 0.26 eV, or 87% of r²SCAN+rVV10's value."}, {"quantity": "reaction energy with all the products on the surface, from the reactants apart", "eV": {"r²SCAN+rVV10": -0.39, "HSE06-D3(BJ)": -0.34, "optB88-vdW": -0.39, "rev-vdW-DF2": -0.25, "ωB97M-V": -0.15}, "agreement": "The slab's 5 methods with dispersion agree on the sign, and span 0.24 eV, or 62% of r²SCAN+rVV10's value."}], "states": [{"state": "the saddle", "is": "a saddle", "energy_eV": -0.3, "lengths_Å": {"H97–O103": 1.27, "Mo102–O98": 2.04, "O96–H97": 1.14, "H99–O96": 1.0, "O98–H99": 1.75}, "angles_deg": {"O96–H97–O103": 161, "H99–O98–Mo102": 109}, "imaginary_wavenumber_per_cm": 308, "bonded_neighbours_Å": {"O96": "H99 1.00, H97 1.14, Si72 1.69", "H97": "O96 1.14", "O98": "Si74 1.61, Mo102 2.04", "H99": "O96 1.00", "Mo102": "O104 1.70, O103 1.75, O98 2.04, Br105 2.43, Br106 2.48", "O103": "Mo102 1.75"}, "bader_charges_e": {"O96": -1.4, "H97": 0.66, "O98": -1.46, "H99": 0.66, "Mo102": 2.51, "O103": -0.93, "sum over the atoms from the gas": -0.13}, "gap_eV": {"r²SCAN+rVV10": 2.03, "HSE06-D3(BJ)": 2.83}, "dipole_e_Å": -0.74}, {"state": "the path's end", "is": "a minimum", "energy_eV": -0.39, "lengths_Å": {"H97–O103": 1.03, "Mo102–O98": 1.95, "O96–H97": 1.5, "H99–O96": 0.97, "O98–H99": 2.34}, "bonded_neighbours_Å": {"O96": "H99 0.97, Si72 1.66", "H97": "O103 1.03", "O98": "Si74 1.62, Mo102 1.95", "H99": "O96 0.97", "Mo102": "O104 1.69, O103 1.81, O98 1.95, Br105 2.44, Br106 2.47", "O103": "H97 1.03, Mo102 1.81"}, "bader_charges_e": {"O96": -1.41, "H97": 0.67, "O98": -1.4, "H99": 0.63, "Mo102": 2.53, "O103": -1.04, "sum over the atoms from the gas": -0.15}, "gap_eV": {"r²SCAN+rVV10": 1.75, "HSE06-D3(BJ)": 2.53}, "dipole_e_Å": -0.63}]}], "rates": {"about": "Rates are by transition-state theory, from each named method's energies on r²SCAN+rVV10's structures, with a value for each temperature. The spread is the range of the methods' logarithms. rev-vdW-DF2 and optB88-vdW are close kin, so their agreement shows little. Gases are ideal, with their translation, rigid rotation, symmetry number and spin. Calculated vibrations are r²SCAN+rVV10's harmonic ones, of the whole molecule and of the surface's light atoms that it engages. A small imaginary one counts as real, and any under 50 cm⁻¹ is raised to that. Estimated vibrations come from a rule of ours, which turns a gas's rigid motions into soft vibrations and is fitted to calculated ones, so their prefactors are only typical ones. On 919 calculated states, most of them outside that fit, it misses the free energy's thermal part by 12% on average (about 13-fold in a rate at 280 °C), and by far more with bulky ligands, so it's shifted to match a like calculated state where there is one. Every site is taken to cover 0.2 nm², to match the calculated one, to ignore its neighbours and to trap each molecule that strikes it while it's empty. Desorption follows from that by detailed balance. “At once” marks a constant over kT/h, about 10¹³ s⁻¹, where this theory fails and no spread is given. A reaction's rate is how fast an unreacted site is converted for good, if that were its only reaction. A product can fall back until its by-product leaves, or until a further step uses it up, which is assumed to take a second. Only the time that a site spends unreacted is counted, so a rate can exceed that step's. The rate includes the wait for a molecule, so it can't exceed the collisions, and methods that all reach that limit may still differ on the barrier. Tunnelling, other conformers and a weakly bound molecule's free gliding are left out, so the spread isn't the whole error. These are single steps on an ideal face, and not rates of growth.", "celsius": [150, 250, 350, 450], "gas_pressure_Pa": 10, "log10_collisions_with_a_site_per_second": [4.2, 4.1, 4.1, 4.1], "the_whole_molecule": {"vibrations": "calculated", "entropy_of_adsorption_J_per_mol_K_at_250_C_and_1_bar": -190, "desorption": {"log10_prefactor_per_second_at_250_C": 17.8, "arrhenius_activation_energy_eV_at_250_C": {"r²SCAN+rVV10": 0.78, "rev-vdW-DF2": 0.72, "optB88-vdW": 0.96, "HSE06-D3(BJ)": 1.04, "ωB97M-V": 0.75}, "log10_rate_constant_per_second": {"r²SCAN+rVV10": [8.5, 10.3, 11.5, 12.3], "rev-vdW-DF2": [9.3, 10.9, 12.0, 12.8], "optB88-vdW": [6.4, 8.6, 10.0, 11.1], "HSE06-D3(BJ)": [5.4, 7.8, 9.4, 10.5], "ωB97M-V": [8.8, 10.6, 11.7, 12.5], "spread": [3.9, 3.1, 2.6, 2.3]}}, "log10_share_of_sites_taken_if_it_did_not_react": {"r²SCAN+rVV10": [-4.3, -6.1, -7.4, -8.3], "rev-vdW-DF2": [-5.1, -6.8, -7.9, -8.7], "optB88-vdW": [-2.2, -4.4, -5.9, -7.0], "HSE06-D3(BJ)": [-1.3, -3.7, -5.3, -6.5], "ωB97M-V": [-4.6, -6.4, -7.6, -8.5], "spread": [3.8, 3.1, 2.6, 2.2]}}, "reactions": [{"equation": "O–H* + MoO₂Br₂ → O–MoO₂Br* + HBr", "vibrations": "calculated", "over_its_transition_state_from_the_bound_molecule": {"log10_prefactor_per_second_at_250_C": 12.6, "arrhenius_activation_energy_eV_at_250_C": {"r²SCAN+rVV10": 0.72, "rev-vdW-DF2": 0.85, "optB88-vdW": 0.95, "HSE06-D3(BJ)": 0.97, "ωB97M-V": 0.75}, "log10_rate_constant_per_second": {"r²SCAN+rVV10": [4.0, 5.7, 6.8, 7.6], "rev-vdW-DF2": [2.4, 4.4, 5.7, 6.7], "optB88-vdW": [1.2, 3.4, 4.9, 6.0], "HSE06-D3(BJ)": [1.1, 3.3, 4.8, 5.8], "ωB97M-V": [3.6, 5.3, 6.5, 7.3], "spread": [2.9, 2.4, 2.0, 1.8]}}, "log10_reverse_rate_constant_per_second": {"r²SCAN+rVV10": [9.8, 10.1, 10.3, 10.5], "rev-vdW-DF2": [9.1, 9.5, 9.8, 10.1], "optB88-vdW": [8.7, 9.2, 9.6, 9.8], "HSE06-D3(BJ)": [9.2, 9.6, 9.9, 10.1], "ωB97M-V": [8.4, 9.0, 9.4, 9.6], "spread": [1.4, 1.1, 0.9, 0.9]}, "desorption_of_its_by_product": {"log10_prefactor_per_second_at_250_C": 14.9, "arrhenius_activation_energy_eV_at_250_C": {"r²SCAN+rVV10": 0.3, "rev-vdW-DF2": 0.26, "optB88-vdW": 0.31, "HSE06-D3(BJ)": 0.32, "ωB97M-V": 0.25}, "log10_rate_constant_per_second": {"r²SCAN+rVV10": [11.3, 12.0, 12.5, 12.8], "rev-vdW-DF2": [11.8, 12.4, 12.8, 13.1], "optB88-vdW": [11.2, 11.9, 12.4, 12.7], "HSE06-D3(BJ)": [11.1, 11.8, 12.3, 12.6], "ωB97M-V": [12.0, 12.6, 12.9, 13.2], "spread": [0.9, 0.8, 0.6, 0.6]}}, "log10_chance_that_a_colliding_molecule_reacts_before_it_leaves": {"r²SCAN+rVV10": [-4.5, -4.6, -4.7, -4.7], "rev-vdW-DF2": [-6.8, -6.5, -6.3, -6.1], "optB88-vdW": [-5.1, -5.2, -5.1, -5.1], "HSE06-D3(BJ)": [-4.4, -4.6, -4.6, -4.7], "ωB97M-V": [-5.2, -5.2, -5.2, -5.2], "spread": [2.4, 1.9, 1.7, 1.4]}, "log10_rate_per_site_per_second_if_it_were_the_only_reaction": {"r²SCAN+rVV10": [-0.3, -0.5, -0.6, -0.7], "rev-vdW-DF2": [-2.6, -2.4, -2.2, -2.1], "optB88-vdW": [-0.9, -1.0, -1.1, -1.1], "HSE06-D3(BJ)": [-0.2, -0.4, -0.6, -0.6], "ωB97M-V": [-1.0, -1.1, -1.1, -1.1], "spread": [2.4, 2.0, 1.6, 1.5]}}, {"equation": "O–H* + MoO₂Br₂ → O–MoOBr₂(OH)*", "note": "By r²SCAN+rVV10 at 150 °C its product mostly falls back, so its rate rests on the assumed further step, and would be higher if that is quicker.", "vibrations": "calculated and estimated", "over_its_transition_state_from_the_bound_molecule": {"log10_prefactor_per_second_at_250_C": 12.6, "log10_rate_constant_per_second": {"r²SCAN+rVV10": [7.1, 8.1, 8.8, 9.4], "rev-vdW-DF2": [6.3, 7.5, 8.4, 8.9], "optB88-vdW": [4.8, 6.3, 7.3, 8.0], "HSE06-D3(BJ)": [3.4, 5.2, 6.4, 7.2], "ωB97M-V": [4.3, 5.9, 7.0, 7.7], "spread": [3.7, 2.9, 2.4, 2.2]}}, "log10_rate_per_site_per_second_if_it_were_the_only_reaction": {"r²SCAN+rVV10": [-9.4, -10.4, -11.0, -11.5], "rev-vdW-DF2": [-11.1, -11.7, -12.1, -12.4], "optB88-vdW": [-9.4, -10.4, -11.0, -11.5], "HSE06-D3(BJ)": [-10.0, -10.9, -11.4, -11.8], "ωB97M-V": [-12.3, -12.7, -13.0, -13.1], "spread": [2.9, 2.3, 2.0, 1.6]}}]}, "run_times": ["placing of the adsorbate's starts, by geometry alone: 3 s on 4 vCPUs (Intel Xeon).", "relaxations with a learned potential, and not DFT, 2 runs (106 atoms): 1 to 35 s each on one shared H100.", "anneals by molecular dynamics, and relaxations with a learned potential, and not DFT, 3 runs (104 to 106 atoms): 33 to 46 s each on one shared H100.", "search for poses with the learned potential PET-MAD-S 1.6.0 and D3 (106 atoms): 2,014 s on 16 vCPUs (AMD EPYC).", "r²SCAN+rVV10 relaxation, with the learned potential PET-MAD choosing the steps, 11 runs (101 to 106 atoms): 36 to 107 s each on 16 vCPUs (AMD EPYC).", "r²SCAN+rVV10 single point, with a search for lower electronic states, 12 runs (101 to 106 atoms): 43 to 164 s each on 16 vCPUs (AMD EPYC, Intel Xeon).", "r²SCAN+rVV10 relaxation of a molecule in the DFT code, with the learned potential PET-MAD choosing the steps, 2 runs (2 to 5 atoms): 19 to 21 s each on 8 vCPUs (AMD EPYC, Intel Xeon).", "r²SCAN+rVV10 single point of a molecule in the DFT code, with a search for lower electronic states, 2 runs (2 to 5 atoms): 14 to 58 s each on 8 vCPUs (AMD EPYC, Intel Xeon).", "search for the step's paths with the learned potential PET-MAD and D3(BJ), 2 runs (106 atoms): 3,823 to 5,196 s each on 16 vCPUs (AMD EPYC).", "first guesses at the step's saddles with the learned potential PET-MAD and D3(BJ), 2 runs (106 atoms): 273 to 397 s each on 16 vCPUs (AMD EPYC, Intel Xeon).", "searches for saddles and their ends with a learned potential, and not DFT, 6 runs (106 atoms): 17 to 144 s each on one shared H100.", "turning groups about their bonds, with no energies, 2 runs: 3 s each on 4 vCPUs (AMD EPYC).", "checks of the proposed structures with the learned potential PET-MAD and D3(BJ), 2 runs (106 atoms): 326 to 359 s each on 8 vCPUs (AMD EPYC).", "r²SCAN+rVV10 search for saddles and their ends in the DFT code, with the learned potential PET-MAD choosing the steps, 2 runs (106 atoms): 1,619 to 2,277 s each on 16 vCPUs (AMD EPYC).", "rev-vdW-DF2 single point of a molecule in the DFT code, with a search for lower electronic states, 2 runs (2 to 5 atoms): 11 to 26 s each on 8 vCPUs (AMD EPYC).", "optB88-vdW single point of a molecule in the DFT code, with a search for lower electronic states, 2 runs (2 to 5 atoms): 22 to 45 s each on 8 vCPUs (Intel Xeon).", "HSE06-D3(BJ) single point of a molecule in the DFT code, with a search for lower electronic states, 2 runs (2 to 5 atoms): 11 to 53 s each on 8 vCPUs (AMD EPYC, Intel Xeon).", "ωB97M-V single point of a molecule in the DFT code, with a search for lower electronic states, 2 runs (2 to 5 atoms): 61 to 70 s each on 8 vCPUs (AMD EPYC, Intel Xeon).", "rev-vdW-DF2 single point, with a search for lower electronic states, 2 runs (101 to 106 atoms): 30 to 40 s each on 16 vCPUs (AMD EPYC).", "optB88-vdW single point, with a search for lower electronic states, 2 runs (101 to 106 atoms): 28 to 41 s each on 16 vCPUs (AMD EPYC, Intel Xeon).", "HSE06-D3(BJ) single point, with a search for lower electronic states, 2 runs (101 to 106 atoms): 16 to 18 s each on one H200.", "ωB97M-V single point, with a search for lower electronic states, 2 runs (101 to 106 atoms): 28 to 32 s each on one H200.", "rev-vdW-DF2 single points on 3 structures in the DFT code, with a search for lower electronic states (106 atoms): 163 s on 16 vCPUs (Intel Xeon).", "optB88-vdW single points on 3 structures in the DFT code, with a search for lower electronic states (106 atoms): 143 s on 16 vCPUs (AMD EPYC).", "HSE06-D3(BJ) single points on 3 structures in the DFT code, with a search for lower electronic states (106 atoms): 35 s on one H200.", "ωB97M-V single points on 3 structures in the DFT code, with a search for lower electronic states (106 atoms): 97 s on one H200.", "rev-vdW-DF2 single points on 4 structures in the DFT code, with a search for lower electronic states (106 atoms): 153 s on 16 vCPUs (AMD EPYC).", "optB88-vdW single points on 4 structures in the DFT code, with a search for lower electronic states (106 atoms): 176 s on 16 vCPUs (AMD EPYC).", "HSE06-D3(BJ) single points on 4 structures in the DFT code, with a search for lower electronic states (106 atoms): 78 s on one H200.", "ωB97M-V single points on 4 structures in the DFT code, with a search for lower electronic states (106 atoms): 136 s on one H200.", "r²SCAN+rVV10 force constants by finite differences in the DFT code, 6 runs (101 to 106 atoms): 94 to 642 s each on 16 vCPUs (AMD EPYC).", "r²SCAN+rVV10 force constants by finite differences in the DFT code, 2 runs (2 to 5 atoms): 33 to 104 s each on 8 vCPUs (AMD EPYC)."]}